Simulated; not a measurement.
{"title": "The residual resistivity of TiN (rock salt) with B on sites of N, 2.9 for each 100 of all its sites, which is 6% of its N sites", "composition, at.%": {"Ti": 50.0, "N": 47.1, "B": 2.9}, "the perfect crystal": "TiN (rock salt), Fm-3m (225)", "series": ["The residual resistivity of TiN (rock salt) with B on sites of N", "The residual resistivity of TiN (rock salt) with defects, about 3 for each 100 of all the crystal's sites", "The residual resistivity of nitrides with B on sites of N, about 3 for each 100 of all the crystal's sites"], "method": "The Kubo–Greenwood formula, summed by our own script on the levels and velocities of plane-wave PAW DFT in VASP 6.6.1, in r²SCAN, PBEsol and LDA, all on structures that PBEsol relaxed at 520 eV on 2×2×2 k-points. Each method has one self-consistent run on each cell, on 8 other inequivalent k-points, at 400 eV, with a Gaussian smearing of 0.1 eV and the PBE PAW datasets B, N and Ti_pv. The runs have no spin, and no moments were tried. A periodic cell conducts perfectly by itself, so each one's conductivity, as a mean over directions, was summed with an added scattering rate η of 0.1 to 0.5 eV (a Lorentzian's half width), and fitted to 1/(ρ + aη) + cη. The result is the cells' mean ρ, and the extrapolation is our own. The atoms are at rest, so it leaves out phonons, as well as grain boundaries, surfaces, spin–orbit coupling and localisation beyond the cell.", "structures found by": "Three supercells of different shapes each had 104 Ti and 104 N sites. In each, 6 random N atoms were replaced by B. Each cell was shaken and relaxed on the learned potential PET-MAD, and PBEsol then relaxed its atoms and its cell. The disorder is frozen in, and wasn't annealed. We didn't calculate whether the crystal would hold so much, or would hold it in this form, so a real film may instead have other defects, clusters or a second phase.", "our tests": "We compared about 680 of our results with about 3 defects for each 100 sites, in PBEsol, with the dilute limit by another method and program, which they needn't match exactly. In hosts with ample carriers, about 530 defects with no spin gave a median of 0.99 times that limit, with four fifths between 0.78 and 1.22 times, and all between 0.3 and 2.5. Another 70 weak scatterers, whose limit is under 5 µΩ·cm, gave 0.8 to 2.3 times, and 34 that were run with spin 0.2 to 1.9. In semimetals and other hosts with few carriers, 46 gave 0.1 to 3.3 times. That leaves out the cases that we call unresolved and ten whose guests lay in another place, and no larger amount was compared. The functionals share these errors, so their spread is no bound on them.", "lab check": "This method narrowly passed its lab check on crystals. r²SCAN (or PBEsol, for three with moments) was off by a factor of 1.32 on average, where our limit for passing is 1.35, against the measured residual resistivities of 21 crystals with 2 to 26% of vacancies or solutes. It gave 0.6 to 1.3 times the measured value, but 3.5 times for one nitride whose perfect crystal is unstable. It put in the right order all ten pairs that differ only in amount, and whose measured values differ by over 20%. None had interstitials or exchanged atoms, and none was of NiAl, TiN, Ru, Mo, Rh or Ir.", "results": {"r²SCAN": {"the residual resistivity, in µΩ·cm": 5.0, "the same from each cell alone, µΩ·cm": [5.5, 5.4, 4.2], "the same from η of 0.2 to 0.6 eV, µΩ·cm": 5.8, "the same for the perfect crystal, which should give zero, µΩ·cm": 0.2, "states at the Fermi level, per eV and atom": 0.38, "the perfect crystal's states there": 0.41}, "PBEsol": {"the residual resistivity, in µΩ·cm": 5.5, "the same from each cell alone, µΩ·cm": [5.8, 6.0, 4.7], "the same from η of 0.2 to 0.6 eV, µΩ·cm": 6.3, "the same for the perfect crystal, which should give zero, µΩ·cm": 0.2, "states at the Fermi level, per eV and atom": 0.39, "the perfect crystal's states there": 0.42}, "LDA": {"the residual resistivity, in µΩ·cm": 5.6, "the same from each cell alone, µΩ·cm": [5.9, 6.1, 4.8], "the same from η of 0.2 to 0.6 eV, µΩ·cm": 6.4, "the same for the perfect crystal, which should give zero, µΩ·cm": 0.2, "states at the Fermi level, per eV and atom": 0.39, "the perfect crystal's states there": 0.42}}, "the methods' range, as % of their mean": 11, "the resistivity over the number of defects for each 100 of all the sites, µΩ·cm": {"r²SCAN": 1.7, "PBEsol": 1.9, "LDA": 1.9}, "each element's rough share of the states at the Fermi level within the atoms' spheres, in r²SCAN, %": {"Ti": 89, "N": 11, "B": 1}, "the relaxed cells, in PBEsol": {"density, g/cm³": 5.44, "the perfect crystal's density, g/cm³": 5.51, "swelling over the perfect crystal with as many sites, % by volume (unsure by 0.5 points or more)": 0.9, "the largest principal strain of any cell against the perfect crystal, at equal volumes, % (unsure by up to 2 points)": 0.1, "rms move of the atoms from their sites, Å": 0.02, "shortest and typical distance from an atom of the first element to the nearest of the second, Å": {"B–B": [2.97, 4.5], "B–N": [2.98, 2.99], "B–Ti": [2.12, 2.13], "N–N": [2.94, 2.97], "N–Ti": [2.08, 2.1], "Ti–Ti": [2.94, 2.97]}}, "the first cell": {"vectors, Å": [[6.334, -8.448, 6.331], [-10.559, -6.333, 0.006], [4.232, -6.336, -10.561]], "atoms, Å": [["B", 0.01, -14.79, -4.22], ["B", -2.1, -10.56, -6.33], ["B", 2.11, -12.67, 0.0], ["B", 2.11, -4.22, -4.23], ["B", 4.22, -6.33, 0.0], ["B", 2.12, -16.89, -4.23], ["N", -2.13, -16.91, -4.22], ["N", -2.09, -8.44, -8.44], ["N", 6.34, -14.78, -2.11], ["N", 8.45, -12.67, -2.13], ["N", 0.0, -16.91, -2.09], ["N", 2.14, -10.56, -6.34], ["N", 4.23, -8.45, -6.34], ["N", -4.22, -12.68, -6.33], ["N", 2.13, -12.65, -4.25], ["N", 4.23, -10.56, -4.23], ["N", -4.24, -14.78, -4.22], ["N", 2.13, -14.78, -2.1], ["N", 4.23, -12.67, -2.12], ["N", 6.34, -10.56, -2.11], ["N", -2.12, -14.78, -2.1], ["N", -4.23, -8.46, -6.31], ["N", 4.24, -14.77, 0.0], ["N", 6.35, -12.67, -0.01], ["N", -2.11, -16.88, -0.01], ["N", 0.02, -8.44, -6.34], ["N", 2.12, -6.34, -6.35], ["N", -6.34, -10.56, -6.34], ["N", -2.11, -12.67, -4.22], ["N", 0.02, -10.54, -4.22], ["N", 2.11, -8.46, -4.22], ["N", 4.23, -6.34, -4.25], ["N", -4.21, -10.56, -4.21], ["N", 0.0, -12.66, -2.11], ["N", 2.12, -10.55, -2.12], ["N", 4.22, -8.45, -2.12], ["N", -4.22, -12.67, -2.12], ["N", -0.01, -14.79, 0.02], ["N", 4.23, -10.57, 0.0], ["N", -4.22, -14.79, 0.0], ["N", -4.22, -6.34, -4.21], ["N", 4.21, -12.67, 2.12], ["N", 6.33, -10.55, 2.11], ["N", -2.11, -14.76, 2.11], ["N", -2.11, -8.44, -4.21], ["N", -0.01, -6.34, -4.22], ["N", -6.32, -8.44, -4.22], ["N", -2.11, -10.56, -2.1], ["N", 0.0, -8.44, -2.11], ["N", 2.1, -6.34, -2.11], ["N", -6.33, -10.55, -2.11], ["N", -2.11, -12.67, 0.0], ["N", -0.01, -10.55, 0.0], ["N", 2.1, -8.43, 0.0], ["N", -4.22, -10.55, 0.0], ["N", -0.01, -12.66, 2.12], ["N", 2.11, -10.55, 2.12], ["N", 4.22, -8.45, 2.12], ["N", -4.22, -12.67, 2.12], ["N", -6.33, -6.33, -2.1], ["N", 2.11, -12.67, 4.24], ["N", 4.23, -10.56, 4.22], ["N", -4.22, -14.79, 4.22], ["N", -4.22, -8.45, -2.11], ["N", -2.11, -6.33, -2.11], ["N", -0.01, -4.22, -2.1], ["N", -8.45, -8.44, -2.1], ["N", -2.11, -8.44, 0.0], ["N", -0.02, -6.33, 0.0], ["N", 2.1, -4.22, 0.02], ["N", -6.34, -8.43, 0.0], ["N", -2.11, -10.55, 2.1], ["N", 0.0, -8.44, 2.11], ["N", 2.1, -6.33, 2.12], ["N", -6.34, -10.55, 2.12], ["N", -2.11, -12.67, 4.22], ["N", 0.01, -10.55, 4.21], ["N", 2.12, -8.45, 4.22], ["N", 4.22, -6.34, 4.23], ["N", 0.0, -16.91, -6.35], ["N", -6.33, -4.22, -0.01], ["N", 6.36, -16.9, -4.22], ["N", 8.46, -14.79, -4.23], ["N", 0.0, -19.04, -4.22], ["N", -4.23, -6.33, 0.0], ["N", -2.11, -4.22, 0.0], ["N", 0.01, -2.12, 0.0], ["N", -8.45, -6.35, 0.01], ["N", -4.23, -8.45, 2.09], ["N", -2.12, -6.33, 2.11], ["N", 0.0, -4.23, 2.11], ["N", -4.21, -14.79, -8.44], ["N", 2.13, -14.77, -6.36], ["N", 4.23, -12.67, -6.34], ["N", 6.35, -10.57, -6.33], ["N", -2.11, -14.8, -6.34], ["N", 4.26, -14.77, -4.23], ["N", 6.34, -12.67, -4.23], ["N", -2.1, -12.68, -8.45], ["N", 0.02, -10.56, -8.45], ["N", 2.12, -8.45, -8.45], ["N", 4.24, -6.34, -8.45], ["N", -4.22, -10.57, -8.45], ["N", 0.02, -12.67, -6.35], ["Ti", 6.34, -12.67, -6.33], ["Ti", 2.12, -19.02, -4.23], ["Ti", 4.25, -16.89, -4.23], ["Ti", 6.36, -14.79, -4.23], ["Ti", 8.45, -12.68, -4.23], ["Ti", 0.01, -12.67, -8.45], ["Ti", 2.13, -10.56, -8.45], ["Ti", 4.23, -8.45, -8.45], ["Ti", -2.11, -16.91, -6.33], ["Ti", 0.01, -14.79, -6.36], ["Ti", 2.12, -12.66, -6.35], ["Ti", 4.24, -10.56, -6.34], ["Ti", -0.03, -16.94, -4.22], ["Ti", 2.16, -14.75, -4.23], ["Ti", 4.24, -12.66, -4.23], ["Ti", 6.33, -10.56, -4.23], ["Ti", 0.0, -19.02, -2.11], ["Ti", 2.12, -16.9, -2.1], ["Ti", 4.24, -14.78, -2.11], ["Ti", 6.35, -12.67, -2.12], ["Ti", -4.21, -12.68, -8.44], ["Ti", -2.11, -10.56, -8.46], ["Ti", 0.02, -8.44, -8.45], ["Ti", 2.12, -6.34, -8.45], ["Ti", -4.22, -14.79, -6.34], ["Ti", -2.1, -12.69, -6.34], ["Ti", 0.03, -10.55, -6.34], ["Ti", 2.13, -8.45, -6.34], ["Ti", 4.22, -6.34, -6.35], ["Ti", -2.12, -14.79, -4.22], ["Ti", 0.0, -12.66, -4.23], ["Ti", 2.12, -10.55, -4.23], ["Ti", 4.22, -8.45, -4.23], ["Ti", -2.12, -16.89, -2.11], ["Ti", 0.01, -14.78, -2.09], ["Ti", 2.11, -12.67, -2.13], ["Ti", 4.23, -10.56, -2.11], ["Ti", 0.0, -16.9, 0.01], ["Ti", 2.11, -14.8, 0.0], ["Ti", 4.24, -12.67, 0.0], ["Ti", 6.34, -10.56, 0.0], ["Ti", -4.23, -10.57, -6.33], ["Ti", -2.1, -8.43, -6.33], ["Ti", 0.01, -6.33, -6.33], ["Ti", 2.12, -4.22, -6.36], ["Ti", -4.22, -12.67, -4.23], ["Ti", -2.09, -10.56, -4.2], ["Ti", 0.0, -8.44, -4.22], ["Ti", 2.11, -6.35, -4.23], ["Ti", -4.23, -14.78, -2.11], ["Ti", -2.11, -12.67, -2.11], ["Ti", 0.0, -10.55, -2.11], ["Ti", 2.11, -8.44, -2.11], ["Ti", 4.22, -6.33, -2.13], ["Ti", -2.11, -14.78, 0.0], ["Ti", -0.01, -12.67, 0.01], ["Ti", 2.11, -10.54, 0.0], ["Ti", 4.22, -8.46, 0.0], ["Ti", -2.11, -16.87, 2.12], ["Ti", 0.0, -14.78, 2.13], ["Ti", 2.1, -12.67, 2.13], ["Ti", 4.22, -10.56, 2.11], ["Ti", -6.32, -10.56, -4.22], ["Ti", -4.21, -8.45, -4.2], ["Ti", -2.11, -6.33, -4.22], ["Ti", -0.01, -4.22, -4.22], ["Ti", -4.22, -10.56, -2.1], ["Ti", -2.11, -8.44, -2.11], ["Ti", -0.01, -6.34, -2.12], ["Ti", 2.11, -4.22, -2.09], ["Ti", -4.21, -12.67, 0.0], ["Ti", -2.11, -10.55, 0.0], ["Ti", 0.0, -8.44, 0.0], ["Ti", 2.09, -6.32, 0.0], ["Ti", -4.23, -14.78, 2.11], ["Ti", -2.11, -12.66, 2.11], ["Ti", 0.0, -10.55, 2.11], ["Ti", 2.11, -8.44, 2.11], ["Ti", 4.23, -6.33, 2.13], ["Ti", -2.11, -14.78, 4.22], ["Ti", 0.0, -12.67, 4.22], ["Ti", 2.12, -10.55, 4.23], ["Ti", 4.22, -8.45, 4.23], ["Ti", -6.34, -8.44, -2.11], ["Ti", -4.22, -6.33, -2.1], ["Ti", -2.11, -4.22, -2.1], ["Ti", 0.0, -2.11, -2.11], ["Ti", -6.33, -10.54, 0.01], ["Ti", -4.22, -8.44, -0.01], ["Ti", -2.12, -6.33, 0.0], ["Ti", -0.01, -4.22, 0.0], ["Ti", -4.23, -10.56, 2.1], ["Ti", -2.11, -8.45, 2.1], ["Ti", -0.01, -6.34, 2.11], ["Ti", 2.11, -4.23, 2.12], ["Ti", -4.22, -12.68, 4.23], ["Ti", -2.11, -10.56, 4.2], ["Ti", 0.01, -8.45, 4.22], ["Ti", -8.45, -8.45, 0.01], ["Ti", -6.33, -6.33, 0.0], ["Ti", -4.21, -4.22, 0.01], ["Ti", -2.1, -2.11, 0.0], ["Ti", 0.0, -0.02, 0.0], ["Ti", -6.34, -8.45, 2.11]]}, "run_times": ["relaxations with the learned potential PET-MAD, and not DFT, 4 runs (208 atoms): 20 to 31 s each on 4 vCPUs (AMD EPYC).", "PBEsol relaxation, in VASP, 4 runs (208 atoms): 1,105 to 2,500 s each on 32 vCPUs (AMD EPYC).", "r²SCAN single point with optical matrix elements, in VASP, 6 runs (208 atoms): 1,699 to 2,489 s each on 32 vCPUs (AMD EPYC, Intel Xeon).", "PBEsol single point with optical matrix elements, in VASP, 6 runs (208 atoms): 1,569 to 2,740 s each on 32 vCPUs (AMD EPYC).", "LDA single point with optical matrix elements, in VASP, 6 runs (208 atoms): 1,357 to 2,206 s each on 32 vCPUs (AMD EPYC)."]}